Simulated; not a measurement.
{"formula": "CaPt5", "space_group": "P6/mmm", "property": "surface energy and work function", "of": {"face": "(1 0 -1 0)", "terminations": ["CaPt, with Pt at 1.54 Å beneath it as cut", "Pt, with 2 Pt at 0.77 Å beneath it as cut"]}, "method": {"name": "r²SCAN on a slab", "program": "dft", "known_error": "In our r²SCAN tests, work functions were 0.2 eV too low on average and up to 0.7 (37 faces of 16 crystals), and five elements' mean surface energies within 21% of measurement; compounds' are untested."}, "notes": ["The surface stress is rough: in our test on one face of a metal, it went from 0.8 to 1.9 N/m with the mesh and the thickness.", "The cut breaks 29.8 Ca–Pt (3.09 to 3.46 Å) and 21.3 Pt–Pt (2.68 to 3.09 Å) bonds per nm², for the two new faces together.", "The slab's two sides differ, so its energy and stress are their means, and any pair of numbers is in the order of the terminations.", "The slab is bare and stoichiometric. A learned potential (PET-OMat) chose its cut and starting positions, from which r²SCAN relaxed it, with its middle held. A reconstruction may have been missed, and no other thickness was tried.", "The values leave out spin–orbit coupling."], "structure": {"cell": {"a": 5.352, "c": 4.385}, "sites": [["Ca", "1a", 0, 0, 0], ["Pt", "2c", "1/3", "2/3", 0], ["Pt", "3g", 0.5, 0, 0.5]], "relaxed_in": "r²SCAN", "starting_structure": "a calculated one from the Materials Project", "slab": {"atoms": 18, "thickness_A": 13.9, "surface_cell": {"a": 4.39, "b": 5.35, "gamma": 90.0}}}, "values": {"mean_surface_energy_J_per_m2": 1.59, "work_function_eV": [3.63, 5.76], "mean_tensile_surface_stress_averaged_over_directions_N_per_m": 0.3, "outer_atoms_move_out_from_slab_middle_A": [{"Ca": -0.25, "Pt": 0.05}, {"Pt": -0.54}]}, "ground_state": {"method": "r²SCAN", "program": "dft", "energy_above_hull_meV_per_atom": 0, "magnetic_order": "none"}, "run_times": {"this_property": ["The learned potential PET-OMat, first guess at the structure, which DFT may not use (6 atoms): 13 s on 4 vCPUs (AMD EPYC).", "The learned potential PET-OMat, screening and relaxations of candidate slabs, 3 runs (at most 112 atoms): from 51 s (1 face) to 3.8 min (12 faces) on 16 vCPUs, summing to 5.8 min.", "r²SCAN relaxation in a fixed cell, 5 runs (cell with vacuum): from 17 s (24 atoms, 49 k-points, 4 steps) to 4.5 min (60 atoms, 24 k-points, 5 steps) on 16 vCPUs (AMD EPYC), summing to 11 min.", "r²SCAN single point, 6 runs: from 22 s (24 atoms, 121 k-points, cell with vacuum) to 5.0 min (60 atoms, 48 k-points, cell with vacuum) on 16 vCPUs (AMD EPYC), summing to 11 min.", "r²SCAN single point, 3 runs (6 atoms): from 12 s (1,815 k-points) to 50 s (2,541 k-points) on 4 vCPUs (AMD EPYC), summing to 1.8 min.", "Together these used 7.6 vCPU-hours.", "These runs were for 5 cuts of its faces together."]}}